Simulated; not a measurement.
{"formula": "SrSc2(SeO3)4", "space_group": "P-1", "property": "point defect", "of": {"defect": "Zr on Sc's site", "site": ["Sc", "1e", 0.5, 0.5, 0]}, "method": {"name": "DD-RSH-CAM supercell at one k-point, with the atoms held where r²SCAN left them after a search in PBEsol, and corrected for its size", "program": "VASP 6.6.1, with our DFT code for the band gap and the permittivities, and pydefect 0.10.1 for the correction", "known_error": "Seventeen donors' levels were 0.19 eV from measured ones on average, but the six deeper than 0.1 eV were 0.4 off and the worst 1.7."}, "notes": ["Charges from +1 to −1 were calculated, in a supercell of 76 atoms whose images lie 10.6 Å apart. There, at one mean-value k-point, away from Γ, VASP relaxed twelve defect structures with PBEsol, and then, with r²SCAN, the best at each charge that the defect held. A relaxation stops, often at its first step in the second functional, once it is predicted to gain under 4 meV more in the first or 8 meV in the second, and that gain is counted. One that runs out of steps may have up to 50 meV left. The size correction (after Kumagai and Oba) uses a static permittivity of 9 to 46 by axis. Of two sites it is on the one that is lowest at a charge of +1, by 0.01 eV in PBEsol. Its other charges were started only there, and on another site its levels may differ.", "VASP then ran DD-RSH-CAM on three of the defect's structures and on the perfect cell, with the atoms held. Those are the states that were stable in r²SCAN or might become so, with any other spin that lay lowest in PBEsol but that neither of the two could hold, and the hybrid hasn't tested any other charge. The valence-band top is the perfect cell's highest level, moved by r²SCAN's step from its k-point to the true top, and the gap of 7.4 eV is DD-RSH-CAM's by our DFT code. DD-RSH-CAM's share of exact exchange falls from 100% at short range to 30% at long range, which is the inverse of the crystal's electronic permittivity, and is half way between at 0.4 Å.", "Where Zr has a partly filled d or f shell, its levels are less sure, since its structures and spins come from semilocal functionals, and a hybrid too can misplace such a shell.", "Only the nearest neighbours are listed, so longer bonds may be left out.", "In our tests on nine oxides of Zn, Cd or main-group metals, DD-RSH-CAM's gap was always wider than the measured one, by 0.7 eV on average. So this gap may be too wide, and levels may lie nearer one edge or both than is given.", "The remaining notes are on the crystal's structure and ground state.", "The gap in r²SCAN is typically 20 to 30% too narrow, by our tests."], "caution": "Some of these results are doubtful; see the notes after them.", "values": {"host_band_gap_eV": 7.43, "stable_charges": null, "transition_levels": [{"charges": "+1/-1", "above_valence_band_eV": null, "below_conduction_band_eV": null}]}, "structure": {"cell": {"a": 5.323, "b": 7.026, "c": 7.769, "alpha": 85.86, "beta": 89.14, "gamma": 84.6}, "sites": [["Sr", "1a", 0, 0, 0], ["Sc", "1b", 0, 0, 0.5], ["Sc", "1e", 0.5, 0.5, 0], ["Se", "2i", 0.0111, 0.5472, 0.7337], ["Se", "2i", 0.478, 0.1924, 0.6921], ["O", "2i", 0.023, 0.7098, 0.5642], ["O", "2i", 0.1489, 0.6528, 0.8983], ["O", "2i", 0.2365, 0.9385, 0.2835], ["O", "2i", 0.2837, 0.0168, 0.6795], ["O", "2i", 0.3016, 0.4285, 0.2198], ["O", "2i", 0.4161, 0.2388, 0.9029]], "relaxed_in": "r²SCAN", "starting_structure": "a guess, made by putting other elements into another crystal's structure, and relaxing or resizing it with learned potentials"}, "ground_state": {"method": "r²SCAN", "program": "our DFT code", "energy_above_hull_meV_per_atom": 2, "magnetic_order": "none"}, "notes_on_the_results": {"notes": ["The study in r²SCAN has these doubts. At a charge of −1, but for the move of the conduction-band bottom to HSE06's, electrons are bound hardly more deeply than in the perfect crystal, if at all, and may lie on the host. So that charge isn't counted. Whether a charge more negative than +1 is stable isn't known, since that turns on an energy that this method can't give. The hybrid ran only on its structures, so a level beside a charge of −1 isn't settled here either.", "As the Fermi level rises through the gap, the defect's charge seems to go from +1 to −1. (+1/−1) isn't settled, and came out 4.60 eV above the valence-band top and 2.83 eV below the conduction-band bottom. It takes more than one electron at once (negative U), and there the charge 0 lies 0.51 eV higher.", "Counting from the valence-band top, the study from r²SCAN's energies, in HSE06's gap of 5.6 eV, has (+1/−1) at 3.32 eV. That puts (+1/−1) 2.31 eV below HSE06's conduction-band bottom. Not all of that study's levels are settled.", "At a charge of +1, it has 6 O at 2.06 to 2.15 Å, where Sc had 6 O at 2.05 to 2.19 Å. At a charge of −1, it has 6 O at 1.87 to 2.28 Å, where Sc had 6 O at 2.05 to 2.19 Å, and one Se atom has moved 0.8 Å away from the defect's site.", "At a charge of −1, DD-RSH-CAM leaves a force of 1.8 eV/Å, net of any in the perfect cell, on an atom, so that state might gain up to some tenths of an eV by relaxing."]}, "run_times": {"this_property": ["Our DFT code, r²SCAN DFPT permittivity and Born charges with their ground state (19 atoms, 36 k-points, further k-points of its own for the field's response): 28 s on 16 vCPUs (Intel Xeon).", "Our DFT code, RPA@r²SCAN dielectric matrix at one q-point with its ground state (19 atoms, 2 k-points, 1,203 empty bands, 150 eV screening cutoff): 18 s on 16 vCPUs (AMD EPYC).", "Our DFT code, DD-RSH-CAM single point (19 atoms, 24 k-points): 72 s on 16 vCPUs (AMD EPYC).", "Our DFT code, DD-RSH-CAM's screened stand-in single point with band energies (19 atoms, 24 k-points, bands at 4 k-points): 2.2 min on 16 vCPUs (AMD EPYC).", "Our DFT code, r²SCAN single point (19 atoms, 36 k-points): 10 s on 4 vCPUs (Intel Xeon).", "Our DFT code, HSE06 single point with band energies (19 atoms, 24 k-points, bands at 4 k-points): 1.9 min on 16 vCPUs (AMD EPYC).", "Our DFT code, r²SCAN single point with band energies (19 atoms, 64 k-points, bands at 4 k-points): 9 s on 16 vCPUs (AMD EPYC).", "Our DFT code, r²SCAN DFPT Γ-point phonons, permittivity and Born charges with their ground state (19 atoms, 36 k-points, further k-points of its own for the field's response): 46 s on 16 vCPUs (AMD EPYC).", "pydefect, finite-size charge corrections, 13 runs: 2 to 5 s each on 4 vCPUs (AMD EPYC), summing to 50 s.", "Its runs, timed or not, include those on the perfect crystal, and the semilocal search for the defect's structures."]}}